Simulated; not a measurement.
{"formula": "SrNp2F11", "space_group": "Ibam", "property": "relaxed structure and formation energy", "method": {"name": "r²SCAN", "program": "dft", "known_error": "On compounds of Pa to Cm in our tests, with or without rVV10, it missed over 50 measured formation enthalpies by 0.07 to 0.08 eV per atom and 147 volumes by 2.2% on average."}, "notes": ["A learned potential took the relaxation's first steps, and DFT finished it. No distortion of lower symmetry was looked for, except any that an order of spins or orbitals brings, so the crystal may be unstable against one.", "The values with spin–orbit coupling rest on a further run, with no atom moved and the spins started along c. All the others leave it out. With Pa to Cm we haven't tested the coupling's effect on the formation energy against measurement, and it can differ much between functionals and between programs.", "The hull is built from a list of measured and predicted phases of these elements, in the same method. Most of those were relaxed by a learned potential and then loosely by DFT, which in a few left the potential's cell as it was.", "In our tests the cohesive energies of Th to Cm missed by up to 1 eV per atom.", "The states at the Fermi level are averaged over about 0.1 eV.", "A label such as F1 counts that element's sites, in the structure's order.", "The formation energy is relative to fcc Sr (ferromagnetic in r²SCAN, unlike the real metal; the moments lower that metal by about 8 meV per Sr atom), α-Np and F₂ molecules.", "Our list of phases has no other structure of this formula, so none was compared.", "A partly filled 5f shell has several states in r²SCAN, and a calculation can end in one that is up to 0.1 eV per atom above the lowest, with another gap and another ranking of the magnetic orders.", "The moments on neptunium are the spins alone, without the orbital moment, which opposes the spin and is usually as large or larger. The real moments on neptunium, and their order, may be quite different, or they may vanish.", "Neptunium has no stable isotope, so this crystal is radioactive.", "r²SCAN can give a metal moments that are too large, or that the real one lacks, and can choose the wrong order."], "values": {"formation_energy_eV_per_atom": -3.876, "energy_above_hull_meV_per_atom": 25, "cohesive_energy_eV_per_atom": 5.32, "band_gap_eV": 0.0, "states_at_fermi_level_per_eV_per_atom": 0.77, "unenhanced_sommerfeld_coefficient_mJ_per_K2_per_mol_of_atoms": 1.81, "density_g_per_cm3": 5.08, "volume_Å3_per_atom": 18.01, "magnetic_order": "ferrimagnetic", "kind_of_order_is_decided_in_this_method": true, "net_moment_μB_per_formula_unit": 2.51, "formation_energy_with_spin_orbit_eV_per_atom": -3.893, "band_gap_with_spin_orbit_eV": 0.0, "states_at_fermi_level_with_spin_orbit_per_eV_per_atom": 0.73, "dimensions_of_bonding": 3, "is_polar": false, "nearest_neighbours_Å": {"Np–F": 2.11, "Sr–F": 2.51}, "neighbours": {"Sr": "8 F at 2.51 Å [SrF₈ square antiprism]", "Np": "7 F at 2.11 to 2.38 Å", "F1": "2 Np at 2.27 Å (180° apart)", "F2": "2 Np at 2.17 and 2.38 Å (158° apart)", "F3": "1 Np at 2.11 Å and 1 Sr at 2.51 Å", "F4": "1 Np at 2.11 Å and 1 Sr at 2.51 Å"}, "lowest_mixture_of_other_formulas": [{"formula": "SrNpF6", "space_group": "P2_1/m", "share_of_atoms": 0.571, "formation_energy_eV_per_atom": -4.132, "structure_is_from": "our own calculations"}, {"formula": "NpF6", "space_group": "Pnma", "share_of_atoms": 0.25, "formation_energy_eV_per_atom": -3.303, "structure_is_from": "the Materials Project"}, {"formula": "NpF4", "space_group": "C2/c", "share_of_atoms": 0.179, "formation_energy_eV_per_atom": -4.0, "structure_is_from": "OQMD"}], "energy_above_that_mixture_meV_per_atom": 25}, "structure": {"cell": {"a": 8.439, "b": 10.48, "c": 11.406}, "sites": [["Sr", "4a", 0, 0, 0.25], ["Np", "8j", 0.1486, 0.3199, 0], ["F", "4d", 0.5, 0, 0], ["F", "8j", 0.13, 0.7151, 0], ["F", "16k", 0.093, 0.1897, 0.1355], ["F", "16k", 0.2325, 0.0724, 0.3707]], "relaxed_in": "r²SCAN", "before_relaxation": {"source": "a calculated one from the Alexandria database", "space_group": "Ibam", "cell": {"a": 8.562, "b": 10.498, "c": 11.505}, "sites": [["Sr", "4a", 0, 0, 0.25], ["Np", "8j", 0.15, 0.3206, 0], ["F", "4d", 0.5, 0, 0], ["F", "8j", 0.1363, 0.7147, 0], ["F", "16k", 0.0895, 0.1911, 0.1342], ["F", "16k", 0.234, 0.0713, 0.3711]]}}, "notes_on_the_results": {"notes": ["Through its 8 F, Sr shares corners with 8 Np. Through its 7 F, Np shares corners with 4 Sr and 3 Np.", "The relaxed crystal is itself among the listed phases, one from Alexandria.", "Any gap is under 0.05 eV. Its Fermi level lies less than 0.1 eV above a gap of about 0.4 eV, with 2 electrons between them for every 28 atoms, and less than 0.1 eV below a gap of about 1.3 eV, with 2 holes between them for every 28 atoms. r²SCAN puts the filled 5f levels of neptunium too high and the empty ones too low, which can close a gap, and then makes its magnetic order unreliable. Such salts are usually insulators, so the real crystal may well have a gap."]}, "run_times": {"relaxation_and_ground_state": ["The learned potential PET-OMat, first guess at the structure, which DFT may not use (28 atoms): 11 s on 4 vCPUs (AMD EPYC).", "r²SCAN single point (28 atoms, 3×3×3 k-mesh, spin-polarised): 3.6 min on 4 vCPUs (Intel Xeon).", "r²SCAN single point, 12 runs: from 19 s (28 atoms, 72 k-points, light settings) to 16 min (28 atoms, 192 k-points, spin-polarised) on 16 vCPUs (Intel Xeon), summing to 43 min.", "r²SCAN relaxation, 2 runs (28 atoms, 96 k-points, spin-polarised): 3.0 min (7 steps) and 16 min (5 steps) on 16 vCPUs.", "r²SCAN single point with band energies, 2 runs (28 atoms, 192 k-points, spin-polarised): 13 min (bands at 21 k-points) and 16 min (bands at 149 k-points) on 16 vCPUs (Intel Xeon).", "r²SCAN single point with density of states (28 atoms, 45 k-points, 360-point k-mesh for the density of states, spin-polarised): 11 min on 16 vCPUs (Intel Xeon).", "r²SCAN+SOC single point with density of states, with its SCF unconverged (28 atoms, 45 k-points, 360-point k-mesh for the density of states): 48 min on 16 vCPUs (Intel Xeon).", "r²SCAN+SOC single point with density of states (28 atoms, 45 k-points, 360-point k-mesh for the density of states): 3.0 h on 32 vCPUs (Intel Xeon).", "Together these used 137 vCPU-hours."]}}